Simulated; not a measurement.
{"formula": "ZnAl2Se2S2", "space_group": "Pm", "property": "elastic stiffness", "method": {"name": "r²SCAN, from the stresses under strains of about 1% with the atoms relaxed, at 0 K", "program": "dft", "known_error": "In our tests of r²SCAN on semiconductors and insulators without moments, the bulk modulus was typically 6% from the measured one (167 crystals), and the shear modulus 4%, mostly too high (57)."}, "notes": ["The constants are the independent ones, in Voigt's notation, with x along a and y in the plane of a and b.", "The first three moduli are a polycrystal's, as Hill's means of Reuss's and Voigt's bounds, and they give the sound speeds and the Debye temperature. The hydrostatic bulk modulus is a single crystal's, in the limit of zero pressure. The minimum conductivity is Cahill's estimate of what vibrations alone would carry in the same solid fully disordered, at high temperature, and isn't the crystal's.", "An elastically stable crystal can still have unstable vibrations.", "The remaining notes are on the crystal's structure and ground state.", "The gap in r²SCAN is typically 20 to 30% too narrow, by our tests."], "caution": "The crystal's structure or ground state is in some doubt; see the notes after the results.", "values": {"bulk_modulus_GPa": 43.8, "shear_modulus_GPa": 25.4, "young_modulus_GPa": 63.9, "poisson_ratio": 0.26, "elastically_stable": true, "elastic_constants_GPa": {"C11": 94.2, "C12": 17.1, "C13": 20.4, "C22": 108, "C23": 23.9, "C33": 73.0, "C44": 21.0, "C55": 20.0, "C66": 20.4, "C15": -1.5, "C25": -1.2, "C35": -1.6, "C46": 0.3}, "density_g_per_cm3": 3.51, "hydrostatic_bulk_modulus_GPa": 43.3, "bulk_modulus_bounds_GPa": [43.3, 44.2], "shear_modulus_bounds_GPa": [24.3, 26.5], "universal_anisotropy_index": 0.49, "bulk_over_shear_modulus": 1.72, "young_moduli_along_x_y_z_GPa": [87.4, 99.1, 64.6], "linear_compressibilities_along_x_y_z_per_TPa": [7.46, 5.94, 9.71], "longitudinal_sound_speed_km_per_s": 4.7, "transverse_sound_speed_km_per_s": 2.69, "mean_sound_speed_km_per_s": 2.99, "debye_temperature_K": 313, "minimum_lattice_thermal_conductivity_W_per_m_K": 0.69}, "structure": {"cell": {"a": 6.276, "b": 3.763, "c": 6.833, "beta": 90.42}, "sites": [["Zn", "1a", 0, 0, 0], ["Al", "1b", 0.0112, 0.5, 0.482], ["Al", "1b", 0.4484, 0.5, 0.8019], ["Se", "1a", 0.8435, 0, 0.323], ["Se", "1b", 0.8463, 0.5, 0.8101], ["S", "1a", 0.3686, 0, 0.982], ["S", "1b", 0.3583, 0.5, 0.4942]], "relaxed_in": "r²SCAN", "starting_structure": "a calculated one from the Materials Project"}, "ground_state": {"method": "r²SCAN", "program": "dft", "energy_above_hull_meV_per_atom": 60, "magnetic_order": "none"}, "notes_on_the_results": {"notes": ["The remaining notes are on the crystal's structure and ground state.", "Another structure of this formula, one from the Materials Project in space group C2, lies 51 meV per atom below the crystal."]}, "run_times": {"this_property": ["r²SCAN relaxation in a fixed cell for the elastic constants, 5 runs (7 atoms, 120 k-points): from 22 s (4 steps) to 83 s (6 steps) on 4 vCPUs (Intel Xeon), summing to 4.9 min.", "r²SCAN relaxation in a fixed cell for the elastic constants, 4 runs (7 atoms, 120 k-points, 5 steps): 20 to 28 s each on 16 vCPUs, summing to 96 s.", "Together these used 45 vCPU-minutes."]}}